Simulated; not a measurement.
{"conductor": "Mo (bcc)", "boundary": "Σ33 (441)[1-10] symmetric tilt boundary", "disorientation_deg": 20.1, "series": ["The resistance of grain boundaries in Mo (bcc): symmetric tilt about [1-10]", "The resistance of the Σ33 (441)[1-10] symmetric tilt boundary in cubic conductors"], "method": "Landauer transmission at zero bias between two semi-infinite perfect crystals, from plane-wave PAW DFT in our DFT code, in r²SCAN, PBEsol and LAK (the meta-GGA of Lebeda, Aschebrock and Kümmel), all on one structure. The junction's potential comes from a slab of 198 atoms, with about 15 Å or more of each crystal, k-points that span 38 Å or more, a Gaussian smearing of 0.1 eV and no search for lower electronic states. Each crystal's potential comes from a bulk run of its own. The plane waves fade out smoothly around 450 eV in r²SCAN, 300 eV in PBEsol and 570 eV in LAK. The conductance per area, G, is averaged over the electrons' energies at 300 K, with the atoms at rest, and is summed over 301 inequivalent k-points in r²SCAN, which the program refined. With G₁ and G₂ the perfect crystals' ballistic conductances, the specific resistance is 1/G − (1/G₁ + 1/G₂)/2, a formula that takes the arriving electrons' directions to be randomised. 1 fΩ m² is 10⁻¹⁵ Ω m². In r²SCAN, PBEsol and LAK we left out the program's second self-consistent run, at 300 K and on refined k-points.", "structure_found_by": "The clean boundary is flat, ordered and at 0 K. 958 trials on interatomic potentials, ranked by the learned potential PET-MAD, proposed its forms. r²SCAN relaxed the best in a periodic bicrystal, whose boundaries are about 12 Å apart, and this is the lowest that ended soundly, or the simplest that ties with it. It was then set between two perfect crystals at r²SCAN's lattice, which were held at the offset of that bicrystal's grains, and r²SCAN relaxed the 24 Å between them again, in a slab with about 7 Å or more of each.", "tests": "On 15 ordered grain boundaries in 11 conductors, 25 Å of each crystal in the slab changed the resistance by at most 0.5%. Relaxing a region about 10 Å thicker around each of those boundaries changed its resistance by at most 2%. As a second code, SIESTA with TBtrans repeated 200 of our smaller ordered boundaries in PBEsol, on the same structures and by the same formula. Of those, 95 had a guest, and 183 were drawn at random. It gave no result on 2 more. Our DFT code's whole resistance differed from SIESTA's by a median 1.3%, and by at most 20%.", "lab_check": "This method missed its lab check. As a share of what measured polycrystals show for each boundary crossed, which is itself uncertain by up to twofold, the median resistance of clean coincidence boundaries was about 90% in Al, 20% in Cu and 20% in Ni. Against less certain measurements it was about 50% in Au and 80% in Mo. Aluminium's coherent twin resisted 9 times as much as in its one measurement, in each of two programs. Earlier studies by this method missed too, as real boundaries in bulk metals resisted more than the calculated ones.", "doubts": ["Some of these results are doubtful; see the notes after them."], "results": {"r²SCAN": {"specific_resistance_fOhm_m2": 0.827, "conductance_per_fOhm_m2": 0.5964, "perfect_crystal's_ballistic_conductance_per_fOhm_m2": 1.18, "percent_of_channels_reflected": 49.3, "program's_estimate_of_the_k_sum's_error_in_the_conductance_percent": 0.9}, "PBEsol": {"specific_resistance_fOhm_m2": 0.79, "conductance_per_fOhm_m2": 0.6203, "perfect_crystal's_ballistic_conductance_per_fOhm_m2": 1.22, "percent_of_channels_reflected": 49.0, "program's_estimate_of_the_k_sum's_error_in_the_conductance_percent": 0.9}, "LAK": {"specific_resistance_fOhm_m2": 0.877, "conductance_per_fOhm_m2": 0.5673, "perfect_crystal's_ballistic_conductance_per_fOhm_m2": 1.13, "percent_of_channels_reflected": 49.8, "program's_estimate_of_the_k_sum's_error_in_the_conductance_percent": 0.9}}, "range_across_methods_as_percent_of_their_mean": 10.6, "resistivity_that_one_such_boundary_across_a_line_every_10_nm_would_add_uOhm_cm": {"r²SCAN": 8.27, "PBEsol": 7.9, "LAK": 8.77}, "copper_calculated_likewise": {"boundary": "Σ5 (210)[001] symmetric tilt boundary", "specific_resistance_fOhm_m2": {"r²SCAN": 0.142, "PBEsol": 0.14, "LAK": 0.146}, "this_boundary's_over_that": {"r²SCAN": 5.8, "PBEsol": 5.6, "LAK": 6.0}}, "the_boundary": {"about": "In r²SCAN, for the clean boundary in the periodic bicrystal. A bond joins atoms within 3.8 Å. An atom is disturbed if its neighbours lie, as a root mean square, over a tenth of the shortest bond from their places in either grain.", "lattice_constants_A": [3.151, 3.151, 3.151], "energy_J_m2": 1.996, "excess_volume_A3_per_A2": 0.25, "repeat's_area_A2": 57.0, "the_boundary's_plane_is": "no mirror or glide plane", "disturbed_atoms_per_nm2": 29.8, "net_bonds_missing_per_nm2": 8.8, "shortest_distances_A": {"bicrystal": {"Mo–Mo": 2.43}, "bulk": {"Mo–Mo": 2.73}}}, "its_electrons": {"method": "r²SCAN", "percent_reflected_at_0.15_eV_below_the_Fermi_level_at_it_and_0.15_eV_above": [47, 49, 51], "least_and_most_Bader_charge_e": {"between_the_crystals": {"Mo": [-0.17, 0.11]}, "in_the_lower_crystal": {"Mo": 0.02}}}, "structure": {"repeat_in_the_plane_A": [[4.4559, 0.0, 0.0], [-2.2279, 12.7985, 0.0]], "lower_crystal": {"fills_the_heights_below_A": 0.154, "vectors_A": [[-4.4559, 0.0, 0.0], [-2.2279, -12.7985, 0.0], [-2.2279, -1.5513, 0.2742]], "atoms_A": [["Mo", 2.228, 9.913, 6.05]]}, "atoms_between_A": [["Mo", 2.228, 4.103, 0.303], ["Mo", 0.0, 2.556, 0.563], ["Mo", 2.228, 1.006, 0.833], ["Mo", 2.228, 12.252, 1.102], ["Mo", 0.0, 10.699, 1.378], ["Mo", 2.228, 9.147, 1.66], ["Mo", 0.0, 7.599, 1.948], ["Mo", 2.228, 6.051, 2.222], ["Mo", 0.0, 4.507, 2.5], ["Mo", 2.228, 2.954, 2.752], ["Mo", 0.0, 1.401, 3.017], ["Mo", 0.0, 12.637, 3.28], ["Mo", 2.228, 11.078, 3.561], ["Mo", 0.0, 9.526, 3.854], ["Mo", 2.228, 7.981, 4.153], ["Mo", 0.0, 6.444, 4.44], ["Mo", 2.228, 4.906, 4.711], ["Mo", 0.0, 3.36, 4.948], ["Mo", 2.228, 1.805, 5.197], ["Mo", 0.0, 0.227, 5.453], ["Mo", 0.0, 11.461, 5.726], ["Mo", 2.228, 9.906, 6.042], ["Mo", 0.0, 8.361, 6.363], ["Mo", 2.228, 6.83, 6.679], ["Mo", 0.0, 5.294, 6.947], ["Mo", 2.228, 3.756, 7.162], ["Mo", 0.0, 2.192, 7.369], ["Mo", 2.228, 0.626, 7.574], ["Mo", 2.228, 11.849, 7.88], ["Mo", 0.0, 10.291, 8.208], ["Mo", 2.228, 8.749, 8.585], ["Mo", 0.0, 7.202, 8.937], ["Mo", 2.228, 5.683, 9.244], ["Mo", 0.0, 4.126, 9.402], ["Mo", 2.228, 2.577, 9.505], ["Mo", 0.0, 0.963, 9.714], ["Mo", 0.0, 12.219, 9.956], ["Mo", 2.228, 10.8, 10.426], ["Mo", 0.0, 9.303, 10.647], ["Mo", 2.228, 7.533, 11.187], ["Mo", 0.0, 5.915, 11.604], ["Mo", 0.0, 2.701, 11.677], ["Mo", 2.228, 4.304, 11.679], ["Mo", 2.228, 1.152, 11.686], ["Mo", 2.228, 9.957, 12.876], ["Mo", 0.0, 8.395, 12.895], ["Mo", 0.0, 11.589, 12.947], ["Mo", 0.0, 0.419, 13.358], ["Mo", 2.228, 2.284, 13.833], ["Mo", 0.0, 3.811, 13.975], ["Mo", 2.228, 5.344, 14.135], ["Mo", 0.0, 6.723, 14.661], ["Mo", 2.228, 8.282, 14.905], ["Mo", 0.0, 9.868, 15.101], ["Mo", 2.228, 11.409, 15.266], ["Mo", 2.228, 0.163, 15.55], ["Mo", 0.0, 1.718, 15.857], ["Mo", 2.228, 3.314, 16.176], ["Mo", 0.0, 4.841, 16.459], ["Mo", 2.228, 6.388, 16.765], ["Mo", 0.0, 7.95, 17.071], ["Mo", 2.228, 9.504, 17.28], ["Mo", 0.0, 11.056, 17.516], ["Mo", 2.228, 12.593, 17.77], ["Mo", 2.228, 1.351, 18.061], ["Mo", 0.0, 2.891, 18.353], ["Mo", 2.228, 4.444, 18.652], ["Mo", 0.0, 5.994, 18.942], ["Mo", 2.228, 7.557, 19.212], ["Mo", 0.0, 9.119, 19.471], ["Mo", 2.228, 10.67, 19.735], ["Mo", 0.0, 12.214, 19.988], ["Mo", 0.0, 0.964, 20.266], ["Mo", 2.228, 2.504, 20.551], ["Mo", 0.0, 4.057, 20.839], ["Mo", 2.228, 5.606, 21.119], ["Mo", 0.0, 7.166, 21.394], ["Mo", 2.228, 8.721, 21.662], ["Mo", 0.0, 10.273, 21.933], ["Mo", 2.228, 11.823, 22.195], ["Mo", 2.228, 0.574, 22.472], ["Mo", 0.0, 2.122, 22.748], ["Mo", 2.228, 3.674, 23.029], ["Mo", 0.0, 5.223, 23.308], ["Mo", 2.228, 6.778, 23.582], ["Mo", 0.0, 8.326, 23.852], ["Mo", 2.228, 9.877, 24.123], ["Mo", 0.0, 11.421, 24.389]], "upper_crystal": {"fills_the_heights_above_A": 24.535, "vectors_A": [[4.4559, 0.0, 0.0], [2.2279, 12.7985, 0.0], [2.2279, 1.5513, 0.2742]], "atoms_A": [["Mo", 0.0, 2.885, 18.364]]}}, "notes_on_the_results": {"doubts": ["In the transmission's longer slab r²SCAN leaves a force of 0.12 eV/Å on a relaxed atom."]}, "run_times": ["r²SCAN relaxation between two leads, in our DFT code (140 atoms): 19 s on one H200.", "r²SCAN transmission in our DFT code (198 atoms): 10,665 s on 32 vCPUs (Intel Xeon).", "PBEsol transmission in our DFT code (198 atoms): 4,118 s on 32 vCPUs (AMD EPYC).", "LAK transmission in our DFT code (198 atoms): 2,516 s on 32 vCPUs (AMD EPYC)."]}